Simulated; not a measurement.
{"formula": "ZnZrN2", "space_group": "P3m1", "property": "phonon spectrum", "method": {"name": "harmonic phonons by finite displacements in r²SCAN", "program": "The DFT code for the forces and phonopy 4.13 for the interpolation, with our own scripts for the force constants and sums", "known_error": "In our tests of r²SCAN on insulators without moments, the highest optical frequency at Γ, without any longitudinal shift, was typically 1.3% from the measured one (91 crystals) and the entropy at 298 K 1.2% (62), with nine in ten within about 6 and 4%, but one soft polar mode was 30% too low."}, "notes": ["The force constants are from frozen waves at 8 distinct wavevectors, on a superlattice that is at least 10 Å across.", "The LO–TO splitting is from Born charges and ε∞ found by perturbation theory with r²SCAN.", "The optical frequencies at Γ are without the shift of the longitudinal modes.", "The sums over the modes are given whether or not the crystal survives to each temperature, and leave out anharmonicity and thermal expansion.", "An instability between the calculated wavevectors could be missed, as could a weak one to a uniform strain.", "The Debye temperature is that of a Debye spectrum with the same mean frequency, and can lie far from the usual one, which rests on the sound waves.", "The dispersion's lines are in the reciprocal axes of the conventional cell, and run from Γ up to the wave that doubles the primitive cell. A point with * is interpolated, which is least sure for the lowest branches, and can make a real mode imaginary. At ζ = 0 the longitudinal modes have their shift for that direction.", "The remaining notes are on the crystal's structure and ground state.", "The gap in r²SCAN is typically 20 to 30% too narrow, by our tests."], "values": {"has_imaginary_modes": false, "highest_frequency_cm-1": 735, "optical_frequencies_at_gamma_cm-1": [100, 100, 271, 271, 300, 432, 478, 478, 688], "highest_longitudinal_frequency_at_gamma_cm-1": 735, "frequencies_at_zone_boundary_cm-1": {"A": [59, 59, 96, 96, 198, 235, 294, 294, 472, 472, 574, 735], "M": [104, 117, 156, 168, 215, 334, 391, 440, 464, 514, 627, 649], "L": [106, 108, 155, 178, 195, 344, 378, 414, 475, 504, 610, 662]}, "dispersion_cm-1": {"(ζ, 0, 0)": {"ζ = 0": [0, 0, 0, 100, 103, 271, 300, 432, 459, 478, 652, 688], "ζ = 1/8*": [47, 53, 95, 110, 142, 292, 294, 405, 475, 483, 651, 681], "ζ = 1/4": [86, 91, 131, 132, 229, 271, 335, 396, 473, 505, 647, 666], "ζ = 3/8*": [100, 113, 150, 157, 228, 308, 371, 421, 471, 512, 636, 654], "ζ = 1/2": [104, 117, 156, 168, 215, 334, 391, 440, 464, 514, 627, 649]}, "(ζ, ζ, 0)": {"ζ = 0": [0, 0, 0, 100, 103, 271, 300, 432, 459, 478, 652, 688], "ζ = 1/6*": [97, 104, 124, 163, 241, 264, 374, 396, 473, 506, 641, 659], "ζ = 1/4": [107, 128, 148, 205, 234, 297, 411, 446, 487, 504, 629, 640], "ζ = 1/3*": [107, 140, 150, 206, 270, 283, 435, 450, 498, 506, 629, 632], "ζ = 1/2": [104, 117, 156, 168, 215, 334, 391, 440, 464, 514, 627, 649]}, "(0, 0, ζ)": {"ζ = 0": [0, 0, 0, 100, 100, 271, 271, 302, 478, 478, 574, 735], "ζ = 1/8*": [23, 23, 60, 99, 99, 274, 274, 297, 477, 477, 574, 735], "ζ = 1/4*": [41, 41, 99, 99, 117, 282, 282, 282, 475, 475, 574, 735], "ζ = 3/8*": [54, 54, 97, 97, 167, 257, 290, 290, 473, 473, 574, 735], "ζ = 1/2": [59, 59, 96, 96, 198, 235, 294, 294, 472, 472, 574, 735]}}, "density_of_states": {"bin_width_cm-1": 40, "percent_of_modes": [0, 2, 15, 10, 9, 6, 3, 5, 3, 5, 8, 9, 9, 0, 0, 8, 7, 2, 0]}, "mean_frequency_cm-1": 340, "mean_frequency_by_element_cm-1": {"Zn": 163, "Zr": 202, "N": 497}, "debye_temperature_of_the_mean_frequency_K": 651, "widest_gap_cm-1": 60, "branch_groups": [{"branches": 10, "range_cm-1": [0, 514], "kinetic_energy_percent": {"N": 41, "Zn": 30, "Zr": 29}}, {"branches": 2, "range_cm-1": [574, 735], "kinetic_energy_percent": {"N": 96}}], "zero_point_energy_meV_per_atom": 63.1, "vibrational_free_energy_meV_per_atom": {"50 K": 63, "100 K": 61, "200 K": 51, "298 K": 34, "600 K": -57, "1000 K": -233}, "vibrational_entropy_J_per_K_mol_atoms": {"50 K": 1.4, "100 K": 5.4, "200 K": 13.7, "298 K": 20.7, "600 K": 35.9, "1000 K": 48.0}, "isochoric_heat_capacity_J_per_K_mol_atoms": {"50 K": 3.4, "100 K": 8.5, "200 K": 15.6, "298 K": 19.4, "600 K": 23.3, "1000 K": 24.3}, "isochoric_specific_heat_at_298_K_J_per_g_K": 0.421, "mean_on_site_force_constant_N_per_m": {"Zn": 129, "Zr": 280, "N": 216}, "rms_displacement_along_one_axis_at_298_K_Å": {"Zn": 0.084, "Zr": 0.064, "N": 0.066}, "rms_displacement_along_one_axis_at_0_K_Å": {"Zn": 0.044, "Zr": 0.034, "N": 0.052}, "rms_displacement_by_axis_at_298_K_Å": {"Zn": {"c": 0.061, "perpendicular to c": 0.094}, "Zr": {"c": 0.074, "perpendicular to c": 0.058}, "N": {"c": 0.065, "perpendicular to c": 0.066}}}, "structure": {"cell": {"a": 3.279, "c": 5.274}, "sites": [["Zn", "1a", 0, 0, 0], ["Zr", "1b", "1/3", "2/3", 0.4479], ["N", "1a", 0, 0, 0.6332], ["N", "1c", "2/3", "1/3", 0.1898]], "relaxed_in": "r²SCAN", "starting_structure": "a calculated one from the Materials Project"}, "ground_state": {"method": "r²SCAN", "program": "dft", "energy_above_hull_meV_per_atom": 0, "magnetic_order": "none"}, "notes_on_the_results": {"notes": ["The zone's boundary is listed only where a wave doubles the cell. The softest mode there has 55% of its kinetic energy on Zr, 35% on Zn and 11% on N, and moves the atoms mostly perpendicular to c."]}, "run_times": {"this_property": ["r²SCAN single point, 29 runs: from 5 s (4 atoms, 576 k-points) to 25 s (8 atoms, 288 k-points) on 4 vCPUs (AMD EPYC), summing to 8.4 min.", "r²SCAN single point, 28 runs (16 atoms, 144 k-points): 10 to 18 s each on 16 vCPUs (AMD EPYC), summing to 6.6 min.", "r²SCAN DFPT permittivity and Born charges with their ground state (4 atoms, 240 k-points, further k-points of its own for the field's response): 8 s on 4 vCPUs (AMD EPYC 9R45).", "phonopy, phonon spectrum and thermal properties from given force constants (4 atoms): 2 s on 4 vCPUs (Intel Xeon).", "phonopy, phonon density of states from given force constants (4 atoms): 2 s on 4 vCPUs (Intel Xeon).", "phonopy, phonon dispersion from given force constants (4 atoms): 1 s on 4 vCPUs (Intel Xeon).", "Together these used 2.3 vCPU-hours."]}}